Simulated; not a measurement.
{"formula": "NaCaBeSi2O6F", "space_group": "P2_12_12_1", "property": "elastic stiffness", "method": {"name": "r²SCAN, from the stresses under strains of about 1% with the atoms relaxed, at 0 K", "program": "dft", "known_error": "In our tests of r²SCAN on semiconductors and insulators without moments, the bulk modulus was typically 6% from the measured one (167 crystals), and the shear modulus 4%, mostly too high (57)."}, "notes": ["The constants are the independent ones, in Voigt's notation, with x along a and y in the plane of a and b.", "The first three moduli are a polycrystal's, as Hill's means of Reuss's and Voigt's bounds, and they give the sound speeds and the Debye temperature. The hydrostatic bulk modulus is a single crystal's, in the limit of zero pressure. The minimum conductivity is Cahill's estimate of what vibrations alone would carry in the same solid fully disordered, at high temperature, and isn't the crystal's.", "An elastically stable crystal can still have unstable vibrations.", "The remaining notes are on the crystal's structure and ground state.", "The gap in r²SCAN is typically 20 to 30% too narrow, by our tests."], "structure": {"cell": {"a": 7.38, "b": 7.401, "c": 9.941}, "sites": [["Na", "4a", 0.1054, 0.183, 0.2454], ["Ca", "4a", 0.0781, 0.1452, 0.7609], ["Be", "4a", 0.1206, 0.8589, 0.5332], ["Si", "4a", 0.0984, 0.8579, 0.0242], ["Si", "4a", 0.2349, 0.4907, 0.9998], ["O", "4a", 0.0784, 0.4119, 0.903], ["O", "4a", 0.0906, 0.8546, 0.8643], ["O", "4a", 0.1011, 0.4141, 0.4107], ["O", "4a", 0.1458, 0.657, 0.0904], ["O", "4a", 0.1779, 0.6622, 0.5949], ["O", "4a", 0.244, 0.992, 0.0901], ["F", "4a", 0.1232, 0.8519, 0.3738]], "relaxed_in": "r²SCAN", "starting_structure": "a measured one from the Crystallography Open Database"}, "values": {"bulk_modulus_GPa": 102, "shear_modulus_GPa": 57.2, "young_modulus_GPa": 145, "poisson_ratio": 0.26, "elastically_stable": true, "elastic_constants_GPa": {"C11": 228, "C12": 80.9, "C13": 53.0, "C22": 232, "C23": 47.4, "C33": 136, "C44": 40.1, "C55": 40.5, "C66": 82.7}, "density_g_per_cm3": 2.98, "hydrostatic_bulk_modulus_GPa": 97.4, "bulk_modulus_bounds_GPa": [97.4, 106], "shear_modulus_bounds_GPa": [54.1, 60.3], "universal_anisotropy_index": 0.66, "bulk_over_shear_modulus": 1.78, "young_moduli_along_x_y_z_GPa": [189, 197, 119], "linear_compressibilities_along_x_y_z_per_TPa": [2.23, 2.37, 5.67], "longitudinal_sound_speed_km_per_s": 7.74, "transverse_sound_speed_km_per_s": 4.38, "mean_sound_speed_km_per_s": 4.88, "debye_temperature_K": 647, "minimum_lattice_thermal_conductivity_W_per_m_K": 1.8}, "measured": ["Measured: density 2.96 g/cm³ (leucophane, single crystal).", "Measured: density 3 g/cm³ (leucophanite)."], "ground_state": {"method": "r²SCAN", "program": "dft", "energy_above_hull_meV_per_atom": 0, "magnetic_order": "none"}, "run_times": {"this_property": ["r²SCAN relaxation in a fixed cell for the elastic constants, 7 runs (48 atoms, 36 k-points): from 27 s (3 steps) to 61 s (6 steps) on 16 vCPUs (AMD EPYC), summing to 5.7 min."]}}